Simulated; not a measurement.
{"formula": "Rb2UBr6", "space_group": "Fm-3m", "property": "Bader charges", "method": {"name": "r²SCAN+U (U = 1 eV on uranium), with Bader's analysis of the density", "program": "our DFT code", "known_error": "In our tests on over 100 crystals, our DFT code's and VASP's mean charges of an element differed by 0.01 e in the median, and by about 0.3 e at most, in perchlorates, where our DFT code's match a calculation with all the electrons."}, "notes": ["A Bader charge is not an oxidation state: in a salt it's usually smaller, and in an alloy it also counts how the atoms share the space.", "Our own script averages the atoms' charges, and gives any maximum of the density on a bond between two like atoms of a non-metal or metalloid to those atoms.", "The values leave out spin–orbit coupling.", "The remaining notes are on the crystal's structure and ground state.", "A real form can lie above another if it is made at high pressure or temperature. DFT can also misrank two forms, as r²SCAN puts rutile above anatase, and hcp Co above bcc.", "The ground state's moments on uranium are the spins alone, without the orbital moments that spin–orbit coupling brings. The real moments on uranium, and their order, may be quite different, or they may vanish.", "In our tests on UO₂, CeO₂ and CeF₃, the gap in r²SCAN+U was about 1 to 3 eV too narrow (against the measured gaps in Chen and Kaltsoyannis, J. Phys. Chem. C 126, 11426, 2022; Lukens et al., Chemical Science, 2023; and Itoh et al., Journal of Luminescence, 2009).", "With spin–orbit coupling a gap in r²SCAN+U is usually too narrow, so it needn't be nearer the real one than the gap without.", "r²SCAN+U can choose the wrong magnetic order, or give one to a crystal that really has none.", "With a U, an order of the f orbitals can distort a crystal far more than it really does."], "caution": "The crystal's structure or ground state is in some doubt; see the notes after the results.", "structure": {"cell": {"a": 11.044}, "sites": [["Rb", "8c", 0.25, 0.25, 0.25], ["U", "4a", 0, 0, 0], ["Br", "24e", 0.2517, 0, 0]], "relaxed_in": "r²SCAN+U (U = 1 eV on uranium)", "starting_structure": "a calculated one from the Materials Project"}, "values": {"mean_charges_e": {"Rb": 0.89, "U": 2.23, "Br": -0.67}, "mean_basin_volumes_Å3": {"Rb": 32.3, "U": 19.8, "Br": 41.9}}, "ground_state": {"method": "r²SCAN+U", "program": "our DFT code", "energy_above_hull_meV_per_atom": 11, "magnetic_order": "ferromagnetic", "kind_of_order_is_decided_in_this_method": false}, "notes_on_the_results": {"notes": ["The remaining notes are on the crystal's structure and ground state.", "The crystal's relaxation began in space group I4/mmm with 9 atoms in the primitive cell, and ended within 0.03 Å of the higher symmetry of space group Fm-3m.", "The crystal lies 11 meV per atom above another structure of this formula, one from Alexandria in space group P2_1/c.", "The magnetic order is undecided, since the lowest states are too close to rank with confidence. The spins lie 7.8 Å or more apart and hardly couple, so they would be paramagnetic at all but the lowest temperatures.", "The gap depends on the order: in r²SCAN+U and on the same k-points, another state, with opposed spins and no net moment, has a gap that is 0.11 eV wider.", "An order of the f orbitals strains the crystal by up to 0.5% and shifts atoms by up to 0.03 Å, which is averaged out in the structure that is given."]}, "run_times": {"this_property": ["Our DFT code, r²SCAN+U single point with Bader charges (9 atoms, 128 k-points, spin-polarised): 22 s on 16 vCPUs (AMD EPYC)."]}}